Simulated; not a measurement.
{"formula": "TaRh2Ir8", "space_group": "C2/m", "property": "Bader charges", "method": {"name": "r²SCAN, with Bader's analysis of the density", "program": "our DFT code", "known_error": "In our tests on over 100 crystals, our DFT code's and VASP's mean charges of an element differed by 0.01 e in the median, and by about 0.3 e at most, in perchlorates, where our DFT code's match a calculation with all the electrons."}, "notes": ["Sites are numbered by element in the order of the structure's list, and are given only where an element's atoms differ by 0.05 e or more.", "A Bader charge is not an oxidation state: in a salt it's usually smaller, and in an alloy it also counts how the atoms share the space.", "Our own script averages the atoms' charges, and gives any maximum of the density on a bond between two like atoms of a non-metal or metalloid to those atoms.", "Electrons between the atoms, as in an electride, count as an atom's unless the density has a maximum there.", "The values leave out spin–orbit coupling."], "structure": {"cell": {"a": 13.91, "b": 3.861, "c": 6.108, "beta": 105.31}, "sites": [["Ta", "2a", 0, 0, 0], ["Rh", "4i", 0.2755, 0, 0.3647], ["Ir", "4i", 0.092, 0, 0.4509], ["Ir", "4i", 0.183, 0, 0.9129], ["Ir", "4i", 0.3645, 0, 0.8178], ["Ir", "4i", 0.4555, 0, 0.274]], "relaxed_in": "r²SCAN", "starting_structure": "a calculated one from the Alexandria database"}, "values": {"mean_charges_e": {"Ta": 1.77, "Rh": 0.1, "Ir": -0.24}, "charges_of_unlike_sites_e": {"Ir1": -0.18, "Ir2": -0.21, "Ir3": -0.29, "Ir4": -0.3}, "mean_basin_volumes_Å3": {"Ta": 10.8, "Rh": 13.2, "Ir": 15.1}}, "ground_state": {"method": "r²SCAN", "program": "our DFT code", "energy_above_hull_meV_per_atom": 58, "magnetic_order": "none"}, "run_times": {"this_property": ["Our DFT code, r²SCAN single point with Bader charges (11 atoms, 600 k-points): 15 s on 16 vCPUs (AMD EPYC)."]}}